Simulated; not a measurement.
{"kind": "a ferroelectric domain wall in a random alloy", "material": "Al₀.₈₃₃Y₀.₁₆₇N", "phase": "wurtzite (P6₃mc), whose non-polar parent has flat hexagonal layers. That phase is assumed, and needn't be the stable one, nor switch in practice", "condition": "on its own relaxed lattice", "wall": "180° wall on (10-10), the zigzag inversion boundary IDB*", "method": "Plane-wave PAW DFT at 0 K, with no applied field and no zero-point energy, in the DFT code, whose builds are named with the runs below. The main method is r²SCAN+rVV10, on whose forces the structures were relaxed. The periodic cell has 216 sites and two walls, and is 25 Å long. It holds one random arrangement (number 1), with the guests spread evenly over the planes, and its lattice is the single domain's, relaxed in the host's shape. The wall's energy is the mean of four walls, from two cells in which the domains have changed places, so that the alloy's local preference for either domain cancels. One wall was then put at four places, 2.8 Å apart, which climbing elastic bands join, with the wall held flat, so that all the rows of atoms in one plane reverse together. A wall that moves row by row meets lower barriers. The learned potential PET-MAD proposed starts and steps. It relaxed 6 shaken copies of each single domain, 11 of each place of the wall and several starting paths for each band, and DFT tried the lowest. A copy of a single domain in which a row had reversed wasn't counted, though in a rich alloy one can be lower. The values in r²SCAN, PBEsol, LDA and HSE06 are single points on the main method's structures, stretched as each one's lattice of the pure host is, which tend to agree better than separate relaxations would. In a rich alloy the pure host's stretch leaves the other methods under stress. The DFT code's energies are on a shifted 2×2×1 k-mesh, at a cutoff of 540 eV (510 in HSE06). Its search for lower electronic states was on for each of those points, which were closed shells, without spin.", "numerical_checks": "One arrangement in a small cell is only a sample. Along one series of AlScN the wall's energy strayed from a smooth trend by up to about 20%. Barriers hold only for the cell that is named, since in AlN eight lone defects' effects on one changed by 100% of their mean size, on average, in a cell of twice the area.", "series": ["The 180° wall on (10-10), the zigzag inversion boundary IDB*, in AlN alloyed with Y, in arrangement 1, changing the share of its Al that is replaced", "The 180° wall on (10-10), the zigzag inversion boundary IDB*, in AlN with about 17% of its Al replaced, in arrangement 1, changing the guests"], "lab_check": "No measured barrier or binding energy was found, nor any directly measured wall energy, so those are unchecked. The main method met five of six marks on walls' structure and gap, which were set beforehand. At GaN's (10-10) wall one domain's Ga layers lie 7.5 pm along c from the other's N layers, against a measured 8 ± 1 (7% less), and the wall expands by 4.7 pm, against 0 ± 4, which is the miss (1.7% of the planes' spacing; Labat et al., doi:10.1021/acsnano.5b03857). That plane is lower than (11-20), as is seen. The gap there is unchanged within 0.4%, where luminescence suggests a fall of 0.55% (arXiv:1607.04036). That met its mark only barely, so small changes of a gap shouldn't be trusted. In GaN with 31% Sc, the steps between facing columns are 2% larger for the metals, and 15% smaller for N, than those imaged in a film that its authors modelled at that share (arXiv:2312.08645).", "wall_energy_mJ_per_m2": {"r²SCAN+rVV10": 187, "r²SCAN": 177, "PBEsol": 177, "LDA": 188, "HSE06": 174}, "mean_barrier_of_the_three_steps_in_both_directions_mJ_per_m2": {"r²SCAN+rVV10": 491, "r²SCAN": 490, "PBEsol": 444, "LDA": 467, "HSE06": 486}, "agreement": "The methods agree on the sign of the wall's energy, and span 7% of the largest value. The methods agree on the sign of the mean barrier to one step of the wall, and span 10% of the largest value.", "frame": "The wall lies in the xy plane, with the domain A above it and B below, and a step moves it upwards, so that B grows. From the non-polar parent, A's cations are shifted against its anions towards +x, and B's towards −x, and at a 90° wall both towards +z as well. A row is a line of atoms along x.", "steps": [{"band": 1, "cations_in_the_rows_that_reverse": {"Al": 10, "Y": 2}, "barrier_upwards_and_downwards_eV": {"r²SCAN+rVV10": [2.666, 2.841], "r²SCAN": [2.666, 2.854], "PBEsol": [2.417, 2.601], "LDA": [2.502, 2.68], "HSE06": [2.627, 2.826]}}, {"band": 2, "cations_in_the_rows_that_reverse": {"Al": 10, "Y": 2}, "barrier_upwards_and_downwards_eV": {"r²SCAN+rVV10": [3.074, 3.362], "r²SCAN": [3.082, 3.354], "PBEsol": [2.806, 3.052], "LDA": [2.905, 3.168], "HSE06": [3.043, 3.314]}}, {"band": 3, "cations_in_the_rows_that_reverse": {"Al": 10, "Y": 2}, "barrier_upwards_and_downwards_eV": {"r²SCAN+rVV10": [3.18, 2.954], "r²SCAN": [3.18, 2.96], "PBEsol": [2.891, 2.672], "LDA": [2.991, 2.769], "HSE06": [3.148, 2.919]}}], "in_r²SCAN+rVV10": {"lattice_Å": {"a": 3.224, "c": 5.082}, "shift_between_the_domains_as_a_share_of_the_pure_host's": 0.983, "wall's_area_in_the_cell_Å2": 98.3, "pure_host's_wall_energy_mJ_per_m2": 257, "bonds_and_charges": {"about": "An ion's neighbours are the counter-ions within 1.27 times the mean of its three shortest bonds.", "in_a_single_domain": {"Al": {"ions_by_number_of_neighbours": {"4": 90}, "shortest_mean_longest_bond_Å": [1.816, 1.912, 2.071], "least_and_most_Bader_charge": [2.48, 2.5]}, "N": {"least_and_most_Bader_charge": [-2.5, -2.0]}, "Y": {"ions_by_number_of_neighbours": {"4": 11, "5": 7}, "shortest_mean_longest_bond_Å": [2.12, 2.251, 2.779], "least_and_most_Bader_charge": [1.94, 2.02]}}, "within_2.9_Å_of_the_walls": {"Al": {"ions_by_number_of_neighbours": {"4": 40}, "shortest_mean_longest_bond_Å": [1.816, 1.905, 2.018], "least_and_most_Bader_charge": [2.48, 2.5]}, "N": {"least_and_most_Bader_charge": [-2.5, -2.2]}, "Y": {"ions_by_number_of_neighbours": {"4": 4, "5": 4}, "shortest_mean_longest_bond_Å": [2.127, 2.254, 2.662], "least_and_most_Bader_charge": [1.94, 2.02]}}}}, "gap_on_the_k-mesh,_which_misses_Γ,_in_a_single_domain_and_with_the_walls_eV": {"r²SCAN+rVV10": [4.19, 4.13], "HSE06": [5.0, 4.94]}, "structure_in_r²SCAN+rVV10": {"about": "The atoms within 2.9 Å of the plane where the domains were joined, in Å.", "cell": [[10.164, 0.0, 0.0], [0.0, 9.673, 0.0], [0.123, 1.566, 25.158]], "atoms": ["Al -0.395 6.294 -1.897", "N 2.807 6.426 -1.682", "Al -0.346 0.065 -1.904", "N 2.432 -0.057 -1.810", "Al -0.383 3.269 -1.859", "N 2.784 3.257 -1.861", "Al 4.717 6.373 -1.739", "N 7.900 6.130 -1.967", "Y 4.696 0.025 -1.759", "N 7.910 0.206 -1.922", "Al 4.702 3.257 -1.855", "N 7.893 3.245 -1.894", "Al 2.023 7.974 -0.978", "N 0.004 8.002 -0.971", "Al 2.038 1.683 -1.064", "N 0.133 1.657 -1.010", "Al 2.250 4.810 -0.895", "N 0.308 4.810 -0.932", "Y 7.594 8.018 -0.884", "N 5.343 7.848 -0.779", "Al 7.342 1.719 -0.978", "N 5.427 1.853 -0.844", "Al 7.155 4.701 -1.034", "N 5.224 4.790 -0.949", "Al 0.311 8.002 0.990", "N 2.188 7.872 0.839", "Al 0.278 1.688 0.907", "N 2.171 1.837 0.761", "Al 0.448 4.814 0.996", "N 2.371 4.812 1.023", "Al 5.480 8.045 1.089", "N 7.371 8.205 1.294", "Al 5.552 1.661 1.010", "N 7.502 1.595 0.917", "Al 5.344 4.729 0.948", "N 7.224 4.516 0.800", "Y 2.742 9.717 1.853", "N -0.134 9.689 1.896", "Al 2.897 3.181 1.800", "N -0.284 3.258 1.837", "Al 2.922 6.448 1.803", "N -0.063 6.404 1.898", "Al 8.030 9.797 1.915", "N 4.953 9.720 1.825", "Al 7.987 3.157 1.795", "N 4.810 3.170 1.914", "Y 7.909 6.225 1.917", "N 4.883 6.392 1.901"]}, "run_times": ["r²SCAN+rVV10 relaxation of the unit cell, with starts or steps proposed by the learned potential PET-MAD, and its Berry phases (4 atoms): 26 s on 8 vCPUs (AMD EPYC).", "r²SCAN+rVV10 relaxations and elastic bands of a clean wall in the DFT code, with starts or steps proposed by the learned potential PET-MAD (36 atoms): 259 s on 8 vCPUs (AMD EPYC).", "r²SCAN+rVV10 single points, with a search for lower electronic states, 2 runs (36 to 216 atoms): 39 to 1,519 s each on 8 vCPUs (AMD EPYC).", "r²SCAN+rVV10 relaxations of the alloy's two single domains, in the DFT code, with starts or steps proposed by the learned potential PET-MAD (216 atoms): 335 s on 8 vCPUs (AMD EPYC).", "r²SCAN+rVV10 relaxations of the alloy with the wall at one place, in the DFT code, with starts or steps proposed by the learned potential PET-MAD, 5 runs (216 atoms): 197 to 211 s each on 8 vCPUs (AMD EPYC).", "r²SCAN+rVV10 elastic bands of one step of the wall, in the DFT code, with starts or steps proposed by the learned potential PET-MAD, 3 runs (216 atoms): 1,525 to 2,890 s each on 8 vCPUs (AMD EPYC).", "r²SCAN relaxation of the unit cell, with starts or steps proposed by the learned potential PET-MAD, and its Berry phases (4 atoms): 22 s on 8 vCPUs (AMD EPYC).", "r²SCAN single points, with a search for lower electronic states (216 atoms): 1,403 s on 8 vCPUs (AMD EPYC).", "PBEsol relaxation of the unit cell, with starts or steps proposed by the learned potential PET-MAD, and its Berry phases (4 atoms): 20 s on 8 vCPUs (AMD EPYC).", "PBEsol single points, with a search for lower electronic states (216 atoms): 382 s on 8 vCPUs (AMD EPYC).", "LDA relaxation of the unit cell, with starts or steps proposed by the learned potential PET-MAD, and its Berry phases (4 atoms): 17 s on 8 vCPUs (AMD EPYC).", "LDA single points, with a search for lower electronic states (216 atoms): 332 s on 8 vCPUs (AMD EPYC).", "HSE06 relaxation of the unit cell, with starts or steps proposed by the learned potential PET-MAD (4 atoms): 19 s on 8 vCPUs (AMD EPYC).", "HSE06 single points, with a search for lower electronic states (216 atoms): 133 s on one H200."]}